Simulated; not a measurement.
{"formula": "Cs2LiHSe", "space_group": "Amm2", "property": "band gap", "method": {"name": "HSE06, without phonons or spin–orbit coupling, but for the values that name the coupling", "program": "dft", "known_error": "In our tests on 150 semiconductors to which it gave 1 to 4 eV, HSE06 missed the measured gap by 0.3 eV on average, and was up to about 1 eV too narrow in ionic ones."}, "notes": ["HSE06's band edges were sought on its k-mesh, at points where the ground state's bands lie at or near their edges, and where its own levels pointed to a narrower gap. So a place that symmetry doesn't fix is usually taken from those bands, and is only rough.", "In our tests on 16 gaps under 4 eV, HSE06 with the coupling was 0.2 eV narrower than measured on average, and it can be 1 eV narrower in an ionic crystal.", "Coordinates of k are in the reciprocal axes of the conventional cell."], "values": {"band_gap_eV": 3.19, "gap_type": "indirect", "valence_top_at": "near k = (0, 0.28, 0)", "conduction_bottom_at": "near k = (0, 0.51, 0)", "least_direct_gap_eV": 3.26, "least_direct_gap_at": "near k = (0, 0.49, 0)", "band_gap_with_spin_orbit_eV": 3.13}, "structure": {"cell": {"a": 4.43, "b": 4.864, "c": 14.722}, "sites": [["Cs", "2a", 0, 0, 0], ["Cs", "2b", 0.5, 0, 0.291], ["Li", "2a", 0, 0, 0.6769], ["H", "2a", 0, 0, 0.8002], ["Se", "2b", 0.5, 0, 0.5989]], "relaxed_in": "r²SCAN+rVV10", "starting_structure": "a calculated one from the Alexandria database"}, "ground_state": {"method": "r²SCAN+rVV10", "program": "dft", "energy_above_hull_meV_per_atom": 65, "band_gap_eV": 2.63, "magnetic_order": "none"}, "notes_on_the_results": {"notes": ["At their nearest, the two edges' k-points lie 0.30 Å⁻¹ apart.", "The gap with spin–orbit coupling is HSE06's, less the 0.06 eV that the coupling takes from the gap in r²SCAN on this structure."]}, "run_times": {"this_property": ["HSE06 single point with band energies (5 atoms, 75 k-points, bands at 9 k-points): 15 s on 16 vCPUs (Intel Xeon).", "r²SCAN single point, 2 runs (5 atoms): 11 s (75 k-points) and 12 s (240 k-points) on 4 vCPUs (Intel Xeon).", "r²SCAN single point with band energies, 2 runs (5 atoms, 75 k-points): 12 s (bands at 19 k-points) and 15 s (bands at 84 k-points) on 4 vCPUs (Intel Xeon).", "r²SCAN+SOC single point with band energies (5 atoms, 75 k-points, with a search for the band edges over many further k-points): 13 s on 16 vCPUs (Intel Xeon).", "Together these used 11 vCPU-minutes.", "Of these, the runs added for a study of the band edges with spin–orbit coupling (methods run: r²SCAN, r²SCAN+SOC) used 6.8 vCPU-minutes.", "A calculation may also rest on runs that weren't added for it."]}}